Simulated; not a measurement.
{"formula": "HoFeO3", "space_group": "Pnma", "property": "the electronic and static permittivities, Born charges and optical vibrations at Γ", "method": {"name": "the dielectric response, starting from the crystal as relaxed in B3LYP", "program": "our DFT code", "run_in": "B3LYP", "as_run": ["Our DFT code calculated the response to a field and the vibrations at Γ by perturbation theory in B3LYP, for the relaxed crystal, in its magnetic order. The force constants come from a coarser k-mesh than usual, on which soft polar vibrations come out too soft."], "by_quantity": ["birefringence: B3LYP, of the electrons alone, at long wavelengths; in size", "refractive index: B3LYP, of the electrons alone, at long wavelengths"], "in_general": "Perturbation theory gives the electronic permittivity and, except in most magnets, the Born charges. Where it can't take the ground state's functional, another stands in. Harmonic vibrations give the ions' part. Against measurements, r²SCAN's electronic permittivity was typically 5% off (HSE06's 2%), at worst 31% high or 66% low, and the top frequency 3%. Across 120 crystals, r²SCAN's static permittivity was typically 4% off below 20, and 21% above. Our DFT code gives the electrons' response and force constants. A repeat uses VASP. Our own scripts take slopes where runs give only forces or Berry phases, impose symmetry and sum rules, find the modes, and apply Gonze and Lee's formulas.", "caveats": ["Our PAW files hold the 4f electrons of Ho in the core, as those of a trivalent ion, so its 4f moments and levels are left out unless a method treats that shell by name."]}, "notes": ["Our DFT code calculated the response to a field and the vibrations at Γ by perturbation theory in B3LYP, for the relaxed crystal, in its magnetic order. The force constants come from a coarser k-mesh than usual, on which soft polar vibrations come out too soft."], "values": {"electronic_permittivity": 5.28, "static_permittivity": 31.2, "refractive_index": 2.298, "birefringence": 0.062, "lowest_optical_vibration_at_Γ_in_cm⁻¹": 71, "highest_vibration_at_Γ_without_the_longitudinal_shift_in_cm⁻¹": 637, "highest_vibration_at_Γ_with_the_longitudinal_shift_in_cm⁻¹": 637}, "structure": {"cell": {"a": 5.618, "b": 7.671, "c": 5.296}, "sites": [["Ho", "4c", 0.0695, 0.25, 0.4802], ["Fe", "4a", 0, 0, 0], ["O", "4c", 0.4565, 0.25, 0.6169], ["O", "8d", 0.1951, 0.5601, 0.6936]], "relaxed_in": "B3LYP", "starting_structure": "a measured one from the Crystallography Open Database"}, "notes_on_the_results": {"notes": ["Electronic permittivity ε∞, with the ions held: 5.42 along a, 5.14 along b and 5.28 along c, with a mean of 5.28. Well below the gap and above the vibrations, the mean gives a refractive index of 2.298, and the birefringence is 0.062.", "Born charges in e, as means over directions: Ho +3.81, Fe +4.16, O1 −2.66 (principal values −3.29, −2.76 and −1.93), O2 −2.65 (principal values −3.47, −2.36 and −2.13).", "Static permittivity, with the ions free and the cell held: 28.4 along a, 34.7 along b and 30.3 along c, with a mean of 31.2. Of the 25.9 that the ions add to the mean, 4.68 comes from the vibration at 138 cm⁻¹ (kinetic energy 58% O, 28% Ho and 14% Fe), 4.11 from that at 227 cm⁻¹ (66% Fe and 30% O) and 3.86 from that at 220 cm⁻¹ (60% O and 36% Fe). The lowest vibration that adds 0.1 or more is at 106 cm⁻¹ (79% Ho and 19% Fe), and adds 0.25. The polar vibrations' mean frequency, weighted by what each adds and taken over inverse squares, is 200 cm⁻¹.", "Optical vibrations at Γ, without the longitudinal shift, run from 71 to 637 cm⁻¹, and number 57. The lowest one's kinetic energy is 79% Ho and 12% O, and the highest one's 100% O. With the field that a long polar wave brings, the polar vibrations reach 636 cm⁻¹ at most, so the highest frequency is still the 637 of one that isn't polar."]}, "run_times": {"this_calculation": ["Our DFT code, B3LYP DFPT Γ-point phonons with their ground state (20 atoms, 24 k-points, spin-polarised): 45 min on 32 vCPUs (Intel Xeon).", "Our DFT code, B3LYP single point (20 atoms, 24 k-points, spin-polarised): 2.8 min on 16 vCPUs (Intel Xeon).", "Our DFT code, B3LYP DFPT permittivity and Born charges with their ground state (20 atoms, 24 k-points, spin-polarised): 8.8 min on 32 vCPUs (Intel Xeon).", "Together these used 30 vCPU-hours."]}}